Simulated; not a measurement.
{"series": "the step X• + HF → X–F + H (X is the site's own atom), at the dangling bonds in a stack of SiO₂ on Si(001)", "what_changes": "the site", "about": "These values are gathered from the members' own records, and the series may have further members that aren't given here. A pair of members is compared in the methods that have both. The methods disagree on it if two put it in opposite orders, each by more than any stated margin, and it's otherwise too close to tell if one is within that margin. Signs are counted likewise. A percentage is null where the mean size is within the margin. Agreement between methods doesn't show that they're right.", "quantities": [{"quantity": "the barrier from the start, in eV", "methods_and_checks": ["Plane-wave PAW DFT, with waves that fade out about a cutoff of 510 eV and end at 561, the one k-point (¼, ¼, ¼) and 0.01 eV of Gaussian smearing. A learned potential proposed each route, and r²SCAN and HSE06 each relaxed its ends and its elastic band, unless a member's note says otherwise. The other hybrids are single points on HSE06's path, and the other functionals on r²SCAN's. Each member has its own lowest route, so the partner atoms can differ, as well as what the series changes. A route has a start and an end. Each is this route's own local minimum, with the reactants or the products side by side, and their lowest form can lie well under it. A site alone was relaxed once from the clean stack's structure, with no search for lower forms. Against 10 measured activation energies of H₂'s reaction with dangling bonds and of the H's loss, with zero-point terms, HSE06 was 0.35 eV off on average (16% of their size). That missed our marks, but beat predicting no change between like cases. The others' mean misses were: HISS 0.36 eV (17%), r²SCAN 0.39 eV (18%). At the Si and Ge of a channel, its barriers counted from H₂ in the gas were on average 0.33 eV too low (21%), and its energies to free an H atom 0.48 eV too high (18%). Some of the measured barriers count from H₂ dissolved in the oxide, which could move that first error by 0.1 eV (6%) either way. Those are all in Si, SiGe, SiC or SiO₂, and no other material's, passivant's or step's energy was checked."], "members": [{"member": "a dangling bond on Si, backed by three O, at H139, 3.1 Å into the amorphous SiO₂ from interface 1, Si(001) under SiO₂", "note": "In r²SCAN another route's end, with the products placed otherwise, lies 0.74 eV under this one's, so the barrier from there is that much higher.", "HSE06": 0.94, "HISS": 1.03, "LC-ωPBE": 0.93, "r²SCAN": 0.85, "r²SCAN+rVV10": 0.86, "RPBE": 0.8}, {"member": "a dangling bond on Si, backed by two Si and one O, at H133, 1.2 Å into the Si from interface 1, Si(001) under SiO₂", "note": "In HSE06 and r²SCAN the H that is given off ends bonded to Si124, and not as a free atom. In r²SCAN the path passes a well of at least 0.23 eV, so it is more than one step, and only one of its tops was climbed.", "HSE06": 0.9, "HISS": 1.06, "LC-ωPBE": 1.14, "r²SCAN": 0.87, "r²SCAN+rVV10": 0.86, "RPBE": 0.74}], "agreement": {"margin": 0.05, "all methods": {"on_each_member's_sign": {"agree": 2, "disagree": 0}, "on_each_pair's_order": {"agree": 0, "disagree": 1}}, "HISS against HSE06": {"on_each_member's_sign": {"agree": 2, "disagree": 0}, "on_each_pair's_order": {"agree": 0, "disagree": 0, "too_close_to_tell": 1}, "mean_difference": 0.125, "mean_absolute_difference_as_percent_of_the_mean_size": 13.6, "mean_absolute_difference_in_changes_between_members_as_percent_of_their_mean_size": null}, "LC-ωPBE against HSE06": {"on_each_member's_sign": {"agree": 2, "disagree": 0}, "on_each_pair's_order": {"agree": 0, "disagree": 0, "too_close_to_tell": 1}, "mean_difference": 0.115, "mean_absolute_difference_as_percent_of_the_mean_size": 13.6, "mean_absolute_difference_in_changes_between_members_as_percent_of_their_mean_size": null}, "r²SCAN against HSE06": {"on_each_member's_sign": {"agree": 2, "disagree": 0}, "on_each_pair's_order": {"agree": 0, "disagree": 0, "too_close_to_tell": 1}, "mean_difference": -0.06, "mean_absolute_difference_as_percent_of_the_mean_size": 6.5, "mean_absolute_difference_in_changes_between_members_as_percent_of_their_mean_size": null}, "r²SCAN+rVV10 against HSE06": {"on_each_member's_sign": {"agree": 2, "disagree": 0}, "on_each_pair's_order": {"agree": 0, "disagree": 0, "too_close_to_tell": 1}, "mean_difference": -0.06, "mean_absolute_difference_as_percent_of_the_mean_size": 6.5, "mean_absolute_difference_in_changes_between_members_as_percent_of_their_mean_size": null}, "RPBE against HSE06": {"on_each_member's_sign": {"agree": 2, "disagree": 0}, "on_each_pair's_order": {"agree": 0, "disagree": 0, "too_close_to_tell": 1}, "mean_difference": -0.15, "mean_absolute_difference_as_percent_of_the_mean_size": 16.3, "mean_absolute_difference_in_changes_between_members_as_percent_of_their_mean_size": null}}}, {"quantity": "the reverse barrier, in eV", "methods_and_checks": ["Plane-wave PAW DFT, with waves that fade out about a cutoff of 510 eV and end at 561, the one k-point (¼, ¼, ¼) and 0.01 eV of Gaussian smearing. A learned potential proposed each route, and r²SCAN and HSE06 each relaxed its ends and its elastic band, unless a member's note says otherwise. The other hybrids are single points on HSE06's path, and the other functionals on r²SCAN's. Each member has its own lowest route, so the partner atoms can differ, as well as what the series changes. A route has a start and an end. Each is this route's own local minimum, with the reactants or the products side by side, and their lowest form can lie well under it. A site alone was relaxed once from the clean stack's structure, with no search for lower forms. Against 10 measured activation energies of H₂'s reaction with dangling bonds and of the H's loss, with zero-point terms, HSE06 was 0.35 eV off on average (16% of their size). That missed our marks, but beat predicting no change between like cases. The others' mean misses were: HISS 0.36 eV (17%), r²SCAN 0.39 eV (18%). At the Si and Ge of a channel, its barriers counted from H₂ in the gas were on average 0.33 eV too low (21%), and its energies to free an H atom 0.48 eV too high (18%). Some of the measured barriers count from H₂ dissolved in the oxide, which could move that first error by 0.1 eV (6%) either way. Those are all in Si, SiGe, SiC or SiO₂, and no other material's, passivant's or step's energy was checked."], "members": [{"member": "a dangling bond on Si, backed by three O, at H139, 3.1 Å into the amorphous SiO₂ from interface 1, Si(001) under SiO₂", "note": "In r²SCAN another route's end, with the products placed otherwise, lies 0.74 eV under this one's, so the barrier from there is that much higher.", "HSE06": 1.68, "HISS": 1.91, "LC-ωPBE": 1.78, "r²SCAN": 1.61, "r²SCAN+rVV10": 1.62, "RPBE": 1.37}, {"member": "a dangling bond on Si, backed by two Si and one O, at H133, 1.2 Å into the Si from interface 1, Si(001) under SiO₂", "note": "In HSE06 and r²SCAN the H that is given off ends bonded to Si124, and not as a free atom. In r²SCAN the path passes a well of at least 0.23 eV, so it is more than one step, and only one of its tops was climbed.", "HSE06": 1.87, "HISS": 2.07, "LC-ωPBE": 2.14, "r²SCAN": 1.94, "r²SCAN+rVV10": 1.9, "RPBE": 1.75}], "agreement": {"margin": 0.05, "all methods": {"on_each_member's_sign": {"agree": 2, "disagree": 0}, "on_each_pair's_order": {"agree": 1, "disagree": 0}}, "HISS against HSE06": {"on_each_member's_sign": {"agree": 2, "disagree": 0}, "on_each_pair's_order": {"agree": 1, "disagree": 0}, "mean_difference": 0.215, "mean_absolute_difference_as_percent_of_the_mean_size": 12.1, "mean_absolute_difference_in_changes_between_members_as_percent_of_their_mean_size": 15.8}, "LC-ωPBE against HSE06": {"on_each_member's_sign": {"agree": 2, "disagree": 0}, "on_each_pair's_order": {"agree": 1, "disagree": 0}, "mean_difference": 0.185, "mean_absolute_difference_as_percent_of_the_mean_size": 10.4, "mean_absolute_difference_in_changes_between_members_as_percent_of_their_mean_size": 89.5}, "r²SCAN against HSE06": {"on_each_member's_sign": {"agree": 2, "disagree": 0}, "on_each_pair's_order": {"agree": 1, "disagree": 0}, "mean_difference": 0.0, "mean_absolute_difference_as_percent_of_the_mean_size": 3.9, "mean_absolute_difference_in_changes_between_members_as_percent_of_their_mean_size": 73.7}, "r²SCAN+rVV10 against HSE06": {"on_each_member's_sign": {"agree": 2, "disagree": 0}, "on_each_pair's_order": {"agree": 1, "disagree": 0}, "mean_difference": -0.015, "mean_absolute_difference_as_percent_of_the_mean_size": 2.5, "mean_absolute_difference_in_changes_between_members_as_percent_of_their_mean_size": 47.4}, "RPBE against HSE06": {"on_each_member's_sign": {"agree": 2, "disagree": 0}, "on_each_pair's_order": {"agree": 1, "disagree": 0}, "mean_difference": -0.215, "mean_absolute_difference_as_percent_of_the_mean_size": 12.1, "mean_absolute_difference_in_changes_between_members_as_percent_of_their_mean_size": 100.0}}}, {"quantity": "the reaction energy, in eV", "methods_and_checks": ["Plane-wave PAW DFT, with waves that fade out about a cutoff of 510 eV and end at 561, the one k-point (¼, ¼, ¼) and 0.01 eV of Gaussian smearing. A learned potential proposed each route, and r²SCAN and HSE06 each relaxed its ends and its elastic band, unless a member's note says otherwise. The other hybrids are single points on HSE06's path, and the other functionals on r²SCAN's. Each member has its own lowest route, so the partner atoms can differ, as well as what the series changes. A route has a start and an end. Each is this route's own local minimum, with the reactants or the products side by side, and their lowest form can lie well under it. A site alone was relaxed once from the clean stack's structure, with no search for lower forms. Against 10 measured activation energies of H₂'s reaction with dangling bonds and of the H's loss, with zero-point terms, HSE06 was 0.35 eV off on average (16% of their size). That missed our marks, but beat predicting no change between like cases. The others' mean misses were: HISS 0.36 eV (17%), r²SCAN 0.39 eV (18%). At the Si and Ge of a channel, its barriers counted from H₂ in the gas were on average 0.33 eV too low (21%), and its energies to free an H atom 0.48 eV too high (18%). Some of the measured barriers count from H₂ dissolved in the oxide, which could move that first error by 0.1 eV (6%) either way. Those are all in Si, SiGe, SiC or SiO₂, and no other material's, passivant's or step's energy was checked."], "members": [{"member": "a dangling bond on Si, backed by three O, at H139, 3.1 Å into the amorphous SiO₂ from interface 1, Si(001) under SiO₂", "note": "In r²SCAN another route's end, with the products placed otherwise, lies 0.74 eV under this one's, so the barrier from there is that much higher.", "HSE06": -0.74, "HISS": -0.88, "LC-ωPBE": -0.85, "r²SCAN": -0.76, "r²SCAN+rVV10": -0.76, "RPBE": -0.58}, {"member": "a dangling bond on Si, backed by two Si and one O, at H133, 1.2 Å into the Si from interface 1, Si(001) under SiO₂", "note": "In HSE06 and r²SCAN the H that is given off ends bonded to Si124, and not as a free atom. In r²SCAN the path passes a well of at least 0.23 eV, so it is more than one step, and only one of its tops was climbed.", "HSE06": -0.96, "HISS": -1.01, "LC-ωPBE": -1.0, "r²SCAN": -1.07, "r²SCAN+rVV10": -1.04, "RPBE": -1.01}], "agreement": {"margin": 0.05, "all methods": {"on_each_member's_sign": {"agree": 2, "disagree": 0}, "on_each_pair's_order": {"agree": 1, "disagree": 0}}, "HISS against HSE06": {"on_each_member's_sign": {"agree": 2, "disagree": 0}, "on_each_pair's_order": {"agree": 1, "disagree": 0}, "mean_difference": -0.095, "mean_absolute_difference_as_percent_of_the_mean_size": 11.2, "mean_absolute_difference_in_changes_between_members_as_percent_of_their_mean_size": 40.9}, "LC-ωPBE against HSE06": {"on_each_member's_sign": {"agree": 2, "disagree": 0}, "on_each_pair's_order": {"agree": 1, "disagree": 0}, "mean_difference": -0.075, "mean_absolute_difference_as_percent_of_the_mean_size": 8.8, "mean_absolute_difference_in_changes_between_members_as_percent_of_their_mean_size": 31.8}, "r²SCAN against HSE06": {"on_each_member's_sign": {"agree": 2, "disagree": 0}, "on_each_pair's_order": {"agree": 1, "disagree": 0}, "mean_difference": -0.065, "mean_absolute_difference_as_percent_of_the_mean_size": 7.6, "mean_absolute_difference_in_changes_between_members_as_percent_of_their_mean_size": 40.9}, "r²SCAN+rVV10 against HSE06": {"on_each_member's_sign": {"agree": 2, "disagree": 0}, "on_each_pair's_order": {"agree": 1, "disagree": 0}, "mean_difference": -0.05, "mean_absolute_difference_as_percent_of_the_mean_size": 5.9, "mean_absolute_difference_in_changes_between_members_as_percent_of_their_mean_size": 27.3}, "RPBE against HSE06": {"on_each_member's_sign": {"agree": 2, "disagree": 0}, "on_each_pair's_order": {"agree": 1, "disagree": 0}, "mean_difference": 0.055, "mean_absolute_difference_as_percent_of_the_mean_size": 12.4, "mean_absolute_difference_in_changes_between_members_as_percent_of_their_mean_size": 95.5}}}, {"quantity": "the top's height over the separated reactants, with the site neutral, any molecule in the gas and any carrier at the band edge of Si, in eV", "methods_and_checks": ["Plane-wave PAW DFT, with waves that fade out about a cutoff of 510 eV and end at 561, the one k-point (¼, ¼, ¼) and 0.01 eV of Gaussian smearing. A learned potential proposed each route, and r²SCAN and HSE06 each relaxed its ends and its elastic band, unless a member's note says otherwise. The other hybrids are single points on HSE06's path, and the other functionals on r²SCAN's. Each member has its own lowest route, so the partner atoms can differ, as well as what the series changes. A route has a start and an end. Each is this route's own local minimum, with the reactants or the products side by side, and their lowest form can lie well under it. A site alone was relaxed once from the clean stack's structure, with no search for lower forms. Against 10 measured activation energies of H₂'s reaction with dangling bonds and of the H's loss, with zero-point terms, HSE06 was 0.35 eV off on average (16% of their size). That missed our marks, but beat predicting no change between like cases. The others' mean misses were: HISS 0.36 eV (17%), r²SCAN 0.39 eV (18%). At the Si and Ge of a channel, its barriers counted from H₂ in the gas were on average 0.33 eV too low (21%), and its energies to free an H atom 0.48 eV too high (18%). Some of the measured barriers count from H₂ dissolved in the oxide, which could move that first error by 0.1 eV (6%) either way. Those are all in Si, SiGe, SiC or SiO₂, and no other material's, passivant's or step's energy was checked."], "members": [{"member": "a dangling bond on Si, backed by three O, at H139, 3.1 Å into the amorphous SiO₂ from interface 1, Si(001) under SiO₂", "note": "In r²SCAN another route's end, with the products placed otherwise, lies 0.74 eV under this one's, so the barrier from there is that much higher.", "HSE06": 0.63, "HISS": 0.71, "LC-ωPBE": 0.67, "r²SCAN": 0.42, "r²SCAN+rVV10": 0.3, "RPBE": 0.69}, {"member": "a dangling bond on Si, backed by two Si and one O, at H133, 1.2 Å into the Si from interface 1, Si(001) under SiO₂", "note": "In HSE06 and r²SCAN the H that is given off ends bonded to Si124, and not as a free atom. In r²SCAN the path passes a well of at least 0.23 eV, so it is more than one step, and only one of its tops was climbed.", "HSE06": 0.73, "HISS": 0.84, "LC-ωPBE": 0.95, "r²SCAN": 0.52, "r²SCAN+rVV10": 0.37, "RPBE": 0.87}], "agreement": {"margin": 0.05, "all methods": {"on_each_member's_sign": {"agree": 2, "disagree": 0}, "on_each_pair's_order": {"agree": 1, "disagree": 0}}, "HISS against HSE06": {"on_each_member's_sign": {"agree": 2, "disagree": 0}, "on_each_pair's_order": {"agree": 1, "disagree": 0}, "mean_difference": 0.095, "mean_absolute_difference_as_percent_of_the_mean_size": 14.0, "mean_absolute_difference_in_changes_between_members_as_percent_of_their_mean_size": 30.0}, "LC-ωPBE against HSE06": {"on_each_member's_sign": {"agree": 2, "disagree": 0}, "on_each_pair's_order": {"agree": 1, "disagree": 0}, "mean_difference": 0.13, "mean_absolute_difference_as_percent_of_the_mean_size": 19.1, "mean_absolute_difference_in_changes_between_members_as_percent_of_their_mean_size": 180.0}, "r²SCAN against HSE06": {"on_each_member's_sign": {"agree": 2, "disagree": 0}, "on_each_pair's_order": {"agree": 1, "disagree": 0}, "mean_difference": -0.21, "mean_absolute_difference_as_percent_of_the_mean_size": 30.9, "mean_absolute_difference_in_changes_between_members_as_percent_of_their_mean_size": 0.0}, "r²SCAN+rVV10 against HSE06": {"on_each_member's_sign": {"agree": 2, "disagree": 0}, "on_each_pair's_order": {"agree": 1, "disagree": 0}, "mean_difference": -0.345, "mean_absolute_difference_as_percent_of_the_mean_size": 50.7, "mean_absolute_difference_in_changes_between_members_as_percent_of_their_mean_size": 30.0}, "RPBE against HSE06": {"on_each_member's_sign": {"agree": 2, "disagree": 0}, "on_each_pair's_order": {"agree": 1, "disagree": 0}, "mean_difference": 0.1, "mean_absolute_difference_as_percent_of_the_mean_size": 14.7, "mean_absolute_difference_in_changes_between_members_as_percent_of_their_mean_size": 80.0}}}, {"quantity": "the reaction energy between the separated reactants and products, in eV", "methods_and_checks": ["Plane-wave PAW DFT, with waves that fade out about a cutoff of 510 eV and end at 561, the one k-point (¼, ¼, ¼) and 0.01 eV of Gaussian smearing. A learned potential proposed each route, and r²SCAN and HSE06 each relaxed its ends and its elastic band, unless a member's note says otherwise. The other hybrids are single points on HSE06's path, and the other functionals on r²SCAN's. Each member has its own lowest route, so the partner atoms can differ, as well as what the series changes. A route has a start and an end. Each is this route's own local minimum, with the reactants or the products side by side, and their lowest form can lie well under it. A site alone was relaxed once from the clean stack's structure, with no search for lower forms. Against 10 measured activation energies of H₂'s reaction with dangling bonds and of the H's loss, with zero-point terms, HSE06 was 0.35 eV off on average (16% of their size). That missed our marks, but beat predicting no change between like cases. The others' mean misses were: HISS 0.36 eV (17%), r²SCAN 0.39 eV (18%). At the Si and Ge of a channel, its barriers counted from H₂ in the gas were on average 0.33 eV too low (21%), and its energies to free an H atom 0.48 eV too high (18%). Some of the measured barriers count from H₂ dissolved in the oxide, which could move that first error by 0.1 eV (6%) either way. Those are all in Si, SiGe, SiC or SiO₂, and no other material's, passivant's or step's energy was checked."], "members": [{"member": "a dangling bond on Si, backed by three O, at H139, 3.1 Å into the amorphous SiO₂ from interface 1, Si(001) under SiO₂", "note": "In r²SCAN another route's end, with the products placed otherwise, lies 0.74 eV under this one's, so the barrier from there is that much higher.", "HSE06": -1.07, "HISS": -1.22, "LC-ωPBE": -1.14, "r²SCAN": -1.13, "r²SCAN+rVV10": -1.18, "RPBE": -0.78}, {"member": "a dangling bond on Si, backed by two Si and one O, at H133, 1.2 Å into the Si from interface 1, Si(001) under SiO₂", "note": "In HSE06 and r²SCAN the H that is given off ends bonded to Si124, and not as a free atom. In r²SCAN the path passes a well of at least 0.23 eV, so it is more than one step, and only one of its tops was climbed.", "HSE06": -0.25, "HISS": -0.36, "LC-ωPBE": -0.4, "r²SCAN": -0.32, "r²SCAN+rVV10": -0.39, "RPBE": 0.0}], "agreement": {"margin": 0.05, "all methods": {"on_each_member's_sign": {"agree": 1, "disagree": 0, "too_close_to_tell": 1}, "on_each_pair's_order": {"agree": 1, "disagree": 0}}, "HISS against HSE06": {"on_each_member's_sign": {"agree": 2, "disagree": 0}, "on_each_pair's_order": {"agree": 1, "disagree": 0}, "mean_difference": -0.13, "mean_absolute_difference_as_percent_of_the_mean_size": 19.7, "mean_absolute_difference_in_changes_between_members_as_percent_of_their_mean_size": 4.9}, "LC-ωPBE against HSE06": {"on_each_member's_sign": {"agree": 2, "disagree": 0}, "on_each_pair's_order": {"agree": 1, "disagree": 0}, "mean_difference": -0.11, "mean_absolute_difference_as_percent_of_the_mean_size": 16.7, "mean_absolute_difference_in_changes_between_members_as_percent_of_their_mean_size": 9.8}, "r²SCAN against HSE06": {"on_each_member's_sign": {"agree": 2, "disagree": 0}, "on_each_pair's_order": {"agree": 1, "disagree": 0}, "mean_difference": -0.065, "mean_absolute_difference_as_percent_of_the_mean_size": 9.8, "mean_absolute_difference_in_changes_between_members_as_percent_of_their_mean_size": 1.2}, "r²SCAN+rVV10 against HSE06": {"on_each_member's_sign": {"agree": 2, "disagree": 0}, "on_each_pair's_order": {"agree": 1, "disagree": 0}, "mean_difference": -0.125, "mean_absolute_difference_as_percent_of_the_mean_size": 18.9, "mean_absolute_difference_in_changes_between_members_as_percent_of_their_mean_size": 3.7}, "RPBE against HSE06": {"on_each_member's_sign": {"agree": 1, "disagree": 0, "too_close_to_tell": 1}, "on_each_pair's_order": {"agree": 1, "disagree": 0}, "mean_difference": 0.27, "mean_absolute_difference_as_percent_of_the_mean_size": 40.9, "mean_absolute_difference_in_changes_between_members_as_percent_of_their_mean_size": 4.9}}}]}